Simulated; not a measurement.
{"formula": "Ba2TaNb4O9", "space_group": "P4/mmm", "property": "plasma frequency and Fermi velocity", "method": {"name": "r²SCAN", "program": "The DFT code and BoltzTraP2 26.3.1", "known_error": "In our tests on 28 metals, its plasma frequencies missed the measured ones by 13% in the median and were mostly too high, most of all in the magnets Fe and FeSn, at 1.7 and 2.6 times the measured."}, "notes": ["BoltzTraP2 interpolated the bands from 243 irreducible k-points. The sums over the Fermi surface are at 300 K, without spin–orbit coupling. The plasma frequency is Drude's, unscreened. All electrons are taken to have one mean free path λ, which isn't calculated. Correlations that make electrons heavier are left out."], "values": {"plasma_frequency_eV": 3.06, "rms_fermi_velocity_1e5_m_per_s": 5.92, "resistivity_times_mean_free_path_1e-16_ohm_m2": 31.5, "lowest_plasma_frequency_eV": 0.87, "highest_plasma_frequency_eV": 3.69, "resistivity_times_mean_free_path_along_best_axis_1e-16_ohm_m2": 21.7, "resistivity_times_mean_free_path_along_worst_axis_1e-16_ohm_m2": 326}, "structure": {"cell": {"a": 4.176, "c": 12.268}, "sites": [["Ba", "2g", 0, 0, 0.172], ["Ta", "1c", 0.5, 0.5, 0], ["Nb", "2e", 0, 0.5, 0.5], ["Nb", "2h", 0.5, 0.5, 0.3381], ["O", "1b", 0, 0, 0.5], ["O", "2f", 0, 0.5, 0], ["O", "2h", 0.5, 0.5, 0.1593], ["O", "4i", 0, 0.5, 0.3274]], "relaxed_in": "r²SCAN", "starting_structure": "a calculated one, made by putting other elements into a structure from the Materials Project or the Crystallography Open Database and relaxing it with the learned potential PET-OMat"}, "ground_state": {"method": "r²SCAN", "program": "dft", "energy_above_hull_meV_per_atom": 0, "magnetic_order": "none"}, "notes_on_the_results": {"notes": ["The plasma frequency is 3.69 eV in the ab plane and 0.87 along c, with a root mean square of 3.06. On their own k-mesh, these sums have 0.14 states per eV and atom at the Fermi level.", "The resistivity times λ is 21.7 × 10⁻¹⁶ Ω m² in the ab plane and 326 along c, with a harmonic mean of 31.5."]}, "run_times": {"this_property": ["r²SCAN single point with band energies (16 atoms, 196 k-points, bands at 50 k-points): 26 s on 4 vCPUs (Intel Xeon).", "r²SCAN single point with band energies, 4 runs (16 atoms, 196 k-points): from 8 s (bands at 105 k-points) to 20 s (bands at 320 k-points) on 16 vCPUs, summing to 52 s.", "BoltzTraP2, band interpolation and Boltzmann transport, 3 runs (16 atoms, 5 bands): from 3 s (50 irreducible k-points) to 5 s (243 irreducible k-points) on 4 vCPUs (AMD EPYC), summing to 11 s.", "Together these used 16 vCPU-minutes."]}}